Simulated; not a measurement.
{"title": "A matched pair for the selective deposition of Ru: Ru(EtCp)₂, with SiMe₃(NEt₂) as the inhibitor, on Ru(0001) and on SiOCH", "precursor": "Ru(EtCp)₂ [bis(ethylcyclopentadienyl)ruthenium]", "inhibitor": "SiMe₃(NEt₂) [(diethylamino)trimethylsilane]", "co-reactant": "H₂ [hydrogen]", "series": ["Selective deposition: Ru(EtCp)₂ [bis(ethylcyclopentadienyl)ruthenium], after each inhibitor, on two surfaces. The first is bare Ru(0001), and the second is methylated amorphous SiO₂ (a model of SiOCH), with 2.8 Si–CH₃ and 1.4 OH per nm²"], "method": "Plane-wave PAW DFT, on periodic slabs. Learned potentials quenched any glass and proposed the poses and paths, and r²SCAN+rVV10 refined the lowest, so it gives the structures, bond lengths and charges. The other functionals' energies are single points on those structures, with hybrids only where the slab has a gap. A lower pose or path may exist, and only a few sorts of first reaction were searched. On a layer those were up to three sorts at what is left of the surface, and one attack on the inhibitor.", "known_errors": "Such calculations failed our test of whether they predict a measured selectivity. A kinetic rule, which we fixed beforehand, turned their energies into a call of growth on one surface, on the other, or with no selectivity. It was right for 22 of 50 published cases (44%), where always saying “no selectivity” is right for 25. Of the 25 selective cases it got 6 and had 3 backwards, and it called 9 of the other 25 selective. Where all the functionals agreed it was right for 19 of 38. On 24 further cases it got 11, as does that same guess. This tests the slabs, the energies and that rule together, and says nothing of any one energy's accuracy. The simpler comparisons of rates that are given here weren't tested themselves, and neither they nor the methods' agreement should be read as a forecast of whether or where a film grows. Each surface is one small, ideal patch, which is taken to stay as it is. A rate is that of the most reactive site that was found, however scarce, so a face with few such sites can seem as reactive as one with many. Steps, grain boundaries, dirt, later reactions, the precursor's decomposition in the gas and the growth of nuclei are left out, so a ratio of first steps' rates isn't a film's selectivity. This method's transition states missed our check against measurements: r²SCAN+rVV10 put 18 of 19, mostly of small molecules on silicon and metals, lower against the gas than experiments do, and was off by 0.38 eV on average (76% of their mean size, or 3.7 decades in a rate at 250 °C), and rev-vdW-DF2 by 0.30 eV (59%). A second check judged r²SCAN+rVV10's mean errors by pass marks that we fixed beforehand. Its measurements are mostly of small molecules, and its desorptions mostly of weakly bound ones, near 200 K. The 55 free-energy barriers to desorption from metals were 22% off, mostly too high, which passes, but is no better than guessing one value for all (rev-vdW-DF2 was 30% off, mostly too low, and misses). Without Au and Ag r²SCAN+rVV10's error is 32%, which would miss. The 31 on bare oxides and graphite were 18% off, which passes (rev-vdW-DF2 was 29% off, and misses). The 20 prefactors of desorption were 1.5 decades off, mostly too high, which only just passes, but is no better than guessing one value for all. The 16 free-energy barriers to a first reaction on metals were 26% off, mostly too low, which misses (rev-vdW-DF2 was 26% off, mostly too low, and misses). The 14 free-energy barriers to a layer's decomposition on metals were 51% off, mostly too high, which misses, and is no better than guessing one value for all (rev-vdW-DF2 was 50% off, and misses). The worst was four times too high, in a perfect layer that left its fragments no free site, and 3 more layers gave no value. The 10 chances that a precursor reacts at a collision were 4.2 decades off, too high in 8, which misses, and is no better than guessing one value for all (rev-vdW-DF2 was 4.0 decades off, too high in 8, and misses). About half of those references are our estimates from the dose that saturates a face, whereas the calculation is for its best site. The 12 chances that H₂ or CH₄ reacts at a collision with a metal were 1.6 decades off, too high in 12, which passes (rev-vdW-DF2 was 1.0 decades off, too high in 10, and passes). The 43 full layers' densities were 27% off, which misses. On metals the outcome was right for 42 of 43 molecules that react on heating, and 18 of 27 that leave whole, which misses. Another 5 of its slowest cases hadn't ended. No rate was checked for a precursor of Mo, Ru or Hf, on a native oxide, or for any precursor on a layer. The SiOCH slab may not be in its lowest form. ", "definitions": "Energies are electronic ones, in eV, with no zero-point term. A binding energy, a top and a reaction energy count from the surface and the molecule apart, and are negative where they lie lower. A reaction's top is its highest saddle, or what stands in for one, and its products may lie higher still. Its barrier is that top above the whole molecule's bound state, as it's given. No barrier was searched between that state and the gas or a path's start, so the desorption barrier is taken as the binding's size. A reaction's values are those of the site where its path was followed, and its product may lie lower at another. A table of the fastest reaction's rates takes each method's own fastest at each temperature. But on a layer each reaction's way in from the gas was followed too, and gives the top where it's the harder step. A layer's loss counts from the intact layer, with any co-reactant apart. It's that of one of the better-held molecules, so a weaker one may go sooner, and the last ones later. A method that has no value for it is given r²SCAN+rVV10's in the fates. Those and the uptakes are a freshly dosed layer's, before any co-reactant. A star marks what is bound to the surface, and ·H a molecule or ligand that has taken up a hydrogen.", "rates": {"about": "Rates are by transition-state theory, from each named method's energies on r²SCAN+rVV10's structures, with a value for each temperature. The spread is the range of the methods' logarithms. rev-vdW-DF2 and optB88-vdW are close kin, so their agreement shows little. Gases are ideal, with their translation, rigid rotation, symmetry number and spin. Calculated vibrations are r²SCAN+rVV10's harmonic ones, of the whole molecule and of the surface's light atoms that it engages. A small imaginary one counts as real, and any under 50 cm⁻¹ is raised to that. Estimated vibrations come from a rule of ours, which turns a gas's rigid motions into soft vibrations and is fitted to calculated ones, so their prefactors are only typical ones. On 919 calculated states, most of them outside that fit, it misses the free energy's thermal part by 12% on average (about 13-fold in a rate at 280 °C), and by far more with bulky ligands, so it's shifted to match a like calculated state where there is one. For a bulky precursor that is bonded or reacting on an insulator's layer, that shift instead comes from fits of ours to how tightly its structure is held, made on about 4,000 calculated states. With each face left out in turn, they miss those states' thermal part by 5% on average (about threefold in a rate at 250 °C). They're less sure in the most crowded states, and at a top that is no saddle. On a conductor's layer the same fits are used, and are less sure, since they were made on insulators. They're corrected there by half of their mean miss on the clean face, for that precursor or else for others. Every site is taken to cover 0.2 nm², to match the calculated one, to ignore its neighbours and to trap each molecule that strikes it while it's empty. Desorption follows from that by detailed balance. “At once” marks a constant over kT/h, about 10¹³ s⁻¹, where this theory fails and no spread is given. A reaction's rate is how fast an unreacted site is converted for good, if that were its only reaction. A product can fall back until its by-product leaves, or until a further step uses it up, which is assumed to take a second. Only the time that a site spends unreacted is counted, so a rate can exceed that step's. A layer's group that leaves as a molecule counts as lost only once it's in the gas. An H atom that splits off an arriving molecule on a metal is assumed not to return. The rate includes the wait for a molecule, so it can't exceed the collisions, and methods that all reach that limit may still differ on the barrier. Tunnelling, other conformers and a weakly bound molecule's free gliding are left out, so the spread isn't the whole error. These are single steps on an ideal face, and not rates of growth.", "celsius": [150, 250, 350], "pressures_Pa": {"precursor": 10, "inhibitor": 100, "co-reactant": 100}}, "surfaces": {"Ru(0001)": {"is": "bare Ru(0001)", "work_function_eV": {"r²SCAN+rVV10": 5.15}}, "SiOCH": {"is": "methylated amorphous SiO₂ (a model of SiOCH), with 2.8 Si–CH₃ and 1.4 OH per nm²", "note": "This is one patch of 1.5 nm² of one glass, whose sites differ from each other and from other patches'. It has strained small rings, and hollows about 5 Å deep. Its methyls are all on top, where a real low-k film also has them inside, and often pores.", "slab's_band_edges_from_the_vacuum_eV": {"r²SCAN+rVV10": {"highest_filled": -7.73, "lowest_empty": -1.43}, "HSE06-D3(BJ)": {"highest_filled": -8.57, "lowest_empty": -1.24}}}}, "precursor_on_the_clean_surfaces": {"Ru(0001)": {"cell": "1.01 nm², 64 atoms before the gas, 3×3 k-points and 510 eV", "doubts": ["Some of these results are doubtful; see the notes after them."], "whole_molecule": {"held_by": "3 bonds between its Ru and the face's Ru and 5 bonds between its C and the face's Ru", "shortest_distances_Å": {"its Ru to the face's Ru": 2.56, "its C to the face's Ru": 2.14}, "its_most_stretched_bond": "Ru–C, by 114%", "bader_charge_of_the_bound_molecule_e": -0.38, "binding_energy_eV": {"r²SCAN+rVV10": -3.15, "rev-vdW-DF2": -2.7, "optB88-vdW": -2.62, "spread": "0.53 eV (17%)"}, "vibrations": "calculated", "desorption": {"log10_prefactor_per_second_at_250_C": 18.1, "log10_rate_constant_per_second": {"r²SCAN+rVV10": [-20.3, -13.0, -8.0], "rev-vdW-DF2": [-15.0, -8.6, -4.3], "optB88-vdW": [-14.0, -7.9, -3.7], "spread": [6.3, 5.1, 4.3]}}}, "fastest_reaction_by_r²SCAN+rVV10_at_250_C": {"equation": "Ru(EtCp)₂ → C₁₄H₁₇Ru* + H*, by C–H scission", "doubts": ["Its top is the highest structure on the lowest way through all that DFT's search calculated, and may be no true saddle.", "Some of these results are doubtful; see the notes after them."], "sort": "scission of one of its C–H bonds", "lengths_at_its_top_Å": {"C–H, parting": 1.44}, "bader_charge_of_the_gas's_atoms_at_its_end_e": -0.59, "barrier_eV": {"r²SCAN+rVV10": 0.21, "rev-vdW-DF2": 0.18, "optB88-vdW": 0.22, "spread": "0.04 eV (19%)"}, "reaction_energy_eV": {"r²SCAN+rVV10": -3.94, "rev-vdW-DF2": -3.44, "optB88-vdW": -3.31, "spread": "0.63 eV (16%)"}, "vibrations": "calculated", "log10_prefactor_per_second_at_250_C": 13.0, "notes_on_the_results": {"doubts": ["An approximate top stands in for its transition state, so its rate is rough.", "On its path the molecule comes near its periodic image, so the values include that contact."]}}, "log10_rate_of_the_fastest_reaction_per_site_per_second": {"r²SCAN+rVV10": [4.2, 4.1, 4.1], "rev-vdW-DF2": [4.2, 4.1, 4.1], "optB88-vdW": [4.2, 4.1, 4.1], "spread": [0.0, 0.0, 0.0]}, "other_reactions": [{"equation": "Ru(EtCp)₂ → Ru(EtCp)* + EtCp*", "no_result": "DFT followed it, but its top, its product or its rate was unsound, so its values are left out. As calculated it wasn't clearly faster than those that are given, though it might be."}], "notes_on_the_results": {"doubts": ["The bound molecule comes within 2.3 Å of its periodic image, so its energy includes that contact.", "The bound molecule has a bond far longer than in the gas (Ru–C, by 114%), so it's only loosely called whole. Its binding, and the barriers that count from it, are those of a molecule that has already opened or partly come apart."]}}, "SiOCH": {"cell": "1.45 nm², 109 atoms before the gas, 1×1 k-points and 540 eV", "whole_molecule": {"held_by": "no bond or hydrogen bond, going by distances", "shortest_distances_Å": {"its C to the face's H": 2.1}, "bader_charge_of_the_bound_molecule_e": 0.03, "binding_energy_eV": {"r²SCAN+rVV10": -0.84, "rev-vdW-DF2": -0.77, "optB88-vdW": -1.1, "HSE06-D3(BJ)": -0.97, "ωB97M-V": -0.9, "spread": "0.33 eV (39%)"}, "vibrations": "calculated", "desorption": {"log10_prefactor_per_second_at_250_C": 17.3, "log10_rate_constant_per_second": {"r²SCAN+rVV10": [8.6, 10.3, 11.4], "rev-vdW-DF2": [9.3, 10.9, 11.9], "optB88-vdW": [5.5, 7.8, 9.3], "HSE06-D3(BJ)": [7.0, 9.0, 10.3], "ωB97M-V": [7.8, 9.6, 10.8], "spread": [3.8, 3.1, 2.6]}}}, "fastest_reaction_by_r²SCAN+rVV10_at_250_C": {"equation": "O–H* + Ru(EtCp)₂ → O–Ru(EtCp)* + EtCpH", "doubts": ["Some of these results are doubtful; see the notes after them."], "sort": "exchange of its EtCp with the face's O–H", "lengths_at_its_top_Å": {"O–H, parting": 1.24, "H–C, forming": 1.35, "Ru–O, forming": 2.17}, "barrier_eV": {"r²SCAN+rVV10": 2.02, "rev-vdW-DF2": 1.98, "optB88-vdW": 1.91, "HSE06-D3(BJ)": 2.21, "ωB97M-V": 2.35, "spread": "0.44 eV (22%)"}, "reaction_energy_with_the_by_product_in_the_gas_eV": {"r²SCAN+rVV10": 1.98, "rev-vdW-DF2": 1.89, "optB88-vdW": 1.57, "HSE06-D3(BJ)": 1.96, "ωB97M-V": 2.02, "spread": "0.45 eV (23%)"}, "desorption_barrier_of_the_by_product_eV": {"r²SCAN+rVV10": 1.73, "rev-vdW-DF2": 1.62, "optB88-vdW": 1.71, "HSE06-D3(BJ)": 1.57, "ωB97M-V": 1.57, "spread": "0.16 eV (9%)"}, "vibrations": "calculated", "log10_prefactor_per_second_at_250_C": 12.2, "notes_on_the_results": {"doubts": ["A stretch of its way has no located saddle, and a higher one may lie there."]}}, "log10_rate_of_the_fastest_reaction_per_site_per_second": {"r²SCAN+rVV10": [-18.6, -14.5, -11.5], "rev-vdW-DF2": [-17.8, -13.6, -10.9], "optB88-vdW": [-13.9, -10.6, -8.3], "HSE06-D3(BJ)": [-18.7, -14.3, -11.4], "ωB97M-V": [-19.5, -15.1, -12.5], "spread": [5.6, 4.5, 4.2]}}}, "inhibitor_on_the_clean_surfaces": {"Ru(0001)": {"cell": "1.01 nm², 64 atoms before the gas, 3×3 k-points and 510 eV", "whole_molecule": {"held_by": "no bond or hydrogen bond, going by distances", "shortest_distances_Å": {"its H to the face's Ru": 2.09}, "its_most_stretched_bond": "Si–N, by 5%", "bader_charge_of_the_bound_molecule_e": 0.03, "binding_energy_eV": {"r²SCAN+rVV10": -1.35, "rev-vdW-DF2": -0.97, "optB88-vdW": -1.05, "spread": "0.38 eV (28%)"}, "vibrations": "calculated", "desorption": {"log10_prefactor_per_second_at_250_C": 19.0, "log10_rate_constant_per_second": {"r²SCAN+rVV10": [3.0, 6.1, 8.1], "rev-vdW-DF2": [7.5, 9.7, 11.2], "optB88-vdW": [6.5, 8.9, 10.5], "spread": [4.5, 3.6, 3.1]}}}, "fastest_reaction_by_r²SCAN+rVV10_at_250_C": {"equation": "SiMe₃(NEt₂) → C₇H₁₈NSi* + H*, by C–H scission", "doubts": ["Some of these results are doubtful; see the notes after them."], "sort": "scission of one of its C–H bonds", "lengths_at_its_top_Å": {"C–H, parting": 1.43}, "bader_charge_of_the_gas's_atoms_at_its_end_e": -0.61, "barrier_eV": {"r²SCAN+rVV10": 0.35, "rev-vdW-DF2": 0.41, "optB88-vdW": 0.56, "spread": "0.21 eV (60%)"}, "top_eV": {"r²SCAN+rVV10": -1.0, "rev-vdW-DF2": -0.56, "optB88-vdW": -0.49, "spread": "0.51 eV (51%)"}, "reaction_energy_eV": {"r²SCAN+rVV10": -2.11, "rev-vdW-DF2": -1.62, "optB88-vdW": -1.49, "spread": "0.62 eV (29%)"}, "vibrations": "calculated", "log10_prefactor_per_second_at_250_C": 11.9, "notes_on_the_results": {"doubts": ["Its reaction energy is that of a lower form of the product, to which no way was calculated."]}}, "log10_rate_of_the_fastest_reaction_per_site_per_second": {"r²SCAN+rVV10": [5.3, 5.3, 5.2], "rev-vdW-DF2": [5.3, 4.6, 3.6], "optB88-vdW": [5.1, 4.0, 3.1], "spread": [0.2, 1.3, 2.1]}, "other_reactions": [{"equation": "SiMe₃(NEt₂) → SiMe₃* + NEt₂*", "doubts": ["Some of these results are doubtful; see the notes after them."], "r²SCAN+rVV10": {"reaction_energy_eV": -2.29}, "notes_on_the_results": {"doubts": ["No path was found.", "On its path the molecule comes near its periodic image, so the values include that contact."]}}]}, "SiOCH": {"cell": "1.45 nm², 109 atoms before the gas, 1×1 k-points and 540 eV", "whole_molecule": {"held_by": "1 hydrogen bond between its N and the face's H", "shortest_distances_Å": {"its N to the face's H": 1.67}, "bader_charge_of_the_bound_molecule_e": 0.08, "binding_energy_eV": {"r²SCAN+rVV10": -0.89, "rev-vdW-DF2": -0.82, "optB88-vdW": -1.06, "HSE06-D3(BJ)": -0.93, "ωB97M-V": -0.88, "spread": "0.24 eV (27%)"}, "vibrations": "calculated", "desorption": {"log10_prefactor_per_second_at_250_C": 18.8, "log10_rate_constant_per_second": {"r²SCAN+rVV10": [9.4, 11.3, 12.5], "rev-vdW-DF2": [10.3, 11.9, 13.0], "optB88-vdW": [7.4, 9.6, 11.1], "HSE06-D3(BJ)": [9.0, 10.9, 12.1], "ωB97M-V": [9.5, 11.3, 12.5], "spread": [2.9, 2.3, 1.9]}}}, "fastest_reaction_by_r²SCAN+rVV10_at_250_C": {"equation": "O–H* + SiMe₃(NEt₂) → O–SiMe₃* + HNEt₂", "sort": "exchange of its NEt₂ with the face's O–H", "lengths_at_its_top_Å": {"O–H, parting": 1.72, "H–N, forming": 1.04, "Si–O, forming": 2.31}, "barrier_eV": {"r²SCAN+rVV10": 0.5, "rev-vdW-DF2": 0.46, "optB88-vdW": 0.41, "HSE06-D3(BJ)": 0.51, "ωB97M-V": 0.43, "spread": "0.10 eV (20%)"}, "top_eV": {"r²SCAN+rVV10": -0.38, "rev-vdW-DF2": -0.36, "optB88-vdW": -0.65, "HSE06-D3(BJ)": -0.41, "ωB97M-V": -0.46, "spread": "0.29 eV (76%)"}, "reaction_energy_with_the_by_product_in_the_gas_eV": {"r²SCAN+rVV10": -1.04, "rev-vdW-DF2": -0.98, "optB88-vdW": -1.09, "HSE06-D3(BJ)": -1.11, "ωB97M-V": -1.04, "spread": "0.13 eV (13%)"}, "desorption_barrier_of_the_by_product_eV": {"r²SCAN+rVV10": 0.43, "rev-vdW-DF2": 0.38, "optB88-vdW": 0.63, "HSE06-D3(BJ)": 0.47, "ωB97M-V": 0.52, "spread": "0.25 eV (58%)"}, "vibrations": "calculated", "log10_prefactor_per_second_at_250_C": 11.6}, "log10_rate_of_the_fastest_reaction_per_site_per_second": {"r²SCAN+rVV10": [0.6, 0.1, -0.3], "rev-vdW-DF2": [0.3, -0.2, -0.5], "optB88-vdW": [3.7, 2.6, 1.9], "HSE06-D3(BJ)": [1.0, 0.4, 0.0], "ωB97M-V": [1.5, 0.8, 0.3], "spread": [3.4, 2.8, 2.4]}}}, "inhibitor_layers": {"Ru(0001)": {"form": "a layer of SiC₇H₁₈N from SiMe₃(NEt₂), held by C–Ru and N–Ru bonds (SiMe₃(NEt₂) → SiC₇H₁₈N* + ½ H₂)", "molecules_in_the_cell": 3, "molecules_per_nm2": 1.9, "height_Å": 5.5, "bonds_to_the_face": {"C–Ru": {"for_each_molecule": 3.0, "mean_Å": 2.31}, "N–Ru": {"for_each_molecule": 0.3, "mean_Å": 2.38}}, "share_of_the_face_hidden_from_above": 0.9, "widest_opening_from_above_Å": 1.5, "widest_opening_with_one_missing_Å": 6.6, "loss_by_heat": {"equation": "C₇H₁₈NSi* → CH₂* + C₆H₁₆NSi*", "doubts": ["Only the scission of one of each molecule's Si–C bonds was searched. Its other bonds may part far sooner.", "Some of these results are doubtful; see the notes after them."], "top_eV": {"r²SCAN+rVV10": 0.26, "rev-vdW-DF2": 0.25, "optB88-vdW": 0.35, "spread": "0.10 eV (38%)"}, "reaction_energy_eV": {"r²SCAN+rVV10": -0.22, "rev-vdW-DF2": -0.13, "optB88-vdW": 0.03, "spread": "0.25 eV (114%)"}, "vibrations": "calculated and estimated", "log10_rate_of_crossing_its_top_per_molecule_per_second": {"r²SCAN+rVV10": [10.0, 10.6, 11.0], "rev-vdW-DF2": [10.1, 10.6, 11.0], "optB88-vdW": [9.0, 9.7, 10.2], "spread": [1.1, 0.9, 0.8]}, "notes_on_the_results": {"doubts": ["By r²SCAN+rVV10 at 250 °C its product mostly falls back, so its rate of crossing is an upper limit on its decomposing by this path.", "In C₇H₁₈NSi* → CH₂* + C₆H₁₆NSi* nothing was followed to the gas. Its products lie where the path ended, which may be far above their lowest places. So the molecule may decompose nearly as fast as it crosses that top."]}}}, "SiOCH": {"form": "a layer of SiC₃H₉ from SiMe₃(NEt₂), held by Si–O bonds, in place of some of the face's H (SiMe₃(NEt₂) + H* → SiC₃H₉* + C₄H₁₁N)", "doubts": ["Some of these results are doubtful; see the notes after them."], "molecules_in_the_cell": 1, "molecules_per_nm2": 0.7, "height_Å": 3.5, "bonds_to_the_face": {"Si–O": {"for_each_molecule": 1.0, "mean_Å": 1.66}}, "share_of_the_face_hidden_from_above": 0.22, "widest_opening_from_above_Å": 10.1, "face's_protons_left_in_the_cell": {"O–H": 1}, "loss_by_H₂": {"equation": "C₃H₉Si* + H₂ → C₃H₁₀Si + H*", "top_eV": {"r²SCAN+rVV10": 2.55, "rev-vdW-DF2": 2.49, "optB88-vdW": 2.52, "HSE06-D3(BJ)": 2.55, "ωB97M-V": 2.67, "spread": "0.18 eV (7%)"}, "reaction_energy_with_the_by_product_in_the_gas_eV": {"r²SCAN+rVV10": 1.37, "rev-vdW-DF2": 1.32, "optB88-vdW": 1.49, "HSE06-D3(BJ)": 1.36, "ωB97M-V": 1.37, "spread": "0.17 eV (12%)"}, "vibrations": "calculated", "log10_rate_per_molecule_per_second": {"r²SCAN+rVV10": [-27.1, -21.2, -17.2], "rev-vdW-DF2": [-26.4, -20.7, -16.7], "optB88-vdW": [-26.8, -21.0, -17.0], "HSE06-D3(BJ)": [-27.1, -21.2, -17.2], "ωB97M-V": [-28.5, -22.4, -18.2], "spread": [2.1, 1.7, 1.5]}}, "notes_on_the_results": {"doubts": ["The layer that we call full hides 22% of the face, not counting the face's own groups, and has an opening 10.1 Å wide. One more molecule can be added, and only our criterion on its energy stops the layer there."]}}}, "precursor_on_a_full_layer": {"Ru(0001)": {"note": "These take the layer as given, though r²SCAN+rVV10 doesn't show it to stay at 150 or 250 or 350 °C.", "cell": "1.57 nm², with 181 atoms in the slab and its layer, 2×2 k-points and a cutoff of 510 eV", "not_searched": ["The clean face's reaction Ru(EtCp)₂ → Ru(EtCp)* + EtCp* wasn't searched here."], "whole_molecule": {"held_by": "no bond or hydrogen bond, going by distances", "shortest_distances_Å": {"its H to an inhibitor's H": 2.1}, "height_of_its_Ru_above_the_undisturbed_layer's_highest_heavy_atom_Å": 3.0, "bader_charge_of_the_bound_molecule_e": 0.0, "binding_energy_eV": {"r²SCAN+rVV10": -0.66, "rev-vdW-DF2": -0.55, "optB88-vdW": -0.81, "spread": "0.26 eV (39%)"}, "vibrations": "estimated", "desorption": {"log10_prefactor_per_second_at_250_C": 18.2, "log10_rate_constant_per_second": {"r²SCAN+rVV10": [11.7, 13.0, "at once"], "rev-vdW-DF2": ["at once", "at once", "at once"], "optB88-vdW": [9.9, 11.5, 12.6]}}}, "fastest_reaction_by_r²SCAN+rVV10_at_250_C": {"equation": "Ru(EtCp)₂ → C₁₄H₁₇Ru* + H*, by C–H scission", "doubts": ["Some of these results are doubtful; see the notes after them."], "sort": "scission of one of its C–H bonds", "lengths_at_its_top_Å": {"C–H, parting": 1.59}, "barrier_eV": {"r²SCAN+rVV10": 1.11, "rev-vdW-DF2": 1.29, "optB88-vdW": 1.34, "spread": "0.23 eV (21%)"}, "reaction_energy_eV": {"r²SCAN+rVV10": -0.42, "rev-vdW-DF2": 0.0, "optB88-vdW": -0.18, "spread": "0.42 eV (100%)"}, "vibrations": "estimated", "log10_prefactor_per_second_at_250_C": 12.5, "notes_on_the_results": {"doubts": ["By r²SCAN+rVV10 at 250 °C its H could return within a second, so its rate holds only if that H is carried off.", "The search moved inhibitors by up to 1.6 Å across the face, and the energies include that. No barrier to those moves was calculated, so the layer may block more than this shows."]}}, "log10_rate_of_the_fastest_reaction_per_site_per_second": {"r²SCAN+rVV10": [-5.9, -5.1, -4.6], "rev-vdW-DF2": [-9.2, -7.8, -6.9], "optB88-vdW": [-6.8, -5.9, -5.2], "spread": [3.3, 2.7, 2.3]}}, "SiOCH": {"cell": "1.45 nm², with 121 atoms in the slab and its layer, 1×1 k-points and a cutoff of 540 eV", "whole_molecule": {"held_by": "no bond or hydrogen bond, going by distances", "shortest_distances_Å": {"its H to the face's O": 2.32}, "height_of_its_Ru_above_the_undisturbed_layer's_highest_heavy_atom_Å": 0.1, "bader_charge_of_the_bound_molecule_e": 0.01, "binding_energy_eV": {"r²SCAN+rVV10": -0.76, "rev-vdW-DF2": -0.72, "optB88-vdW": -1.08, "HSE06-D3(BJ)": -0.91, "ωB97M-V": -0.87, "spread": "0.36 eV (47%)"}, "vibrations": "estimated", "desorption": {"log10_prefactor_per_second_at_250_C": 18.2, "log10_rate_constant_per_second": {"r²SCAN+rVV10": [10.5, 12.0, 13.0], "rev-vdW-DF2": [11.0, 12.4, "at once"], "optB88-vdW": [6.6, 8.9, 10.4], "HSE06-D3(BJ)": [8.8, 10.6, 11.8], "ωB97M-V": [9.2, 10.9, 12.1], "spread": [4.4, 3.5, null]}}}, "fastest_reaction_by_r²SCAN+rVV10_at_250_C": {"equation": "O–H* + Ru(EtCp)₂ → O–Ru(EtCp)* + EtCpH", "sort": "exchange of its EtCp with the face's O–H", "lengths_at_its_top_Å": {"O–H, parting": 1.26, "H–C, forming": 1.36, "Ru–O, forming": 2.14}, "barrier_eV": {"r²SCAN+rVV10": 2.56, "rev-vdW-DF2": 2.55, "optB88-vdW": 2.45, "HSE06-D3(BJ)": 2.82, "ωB97M-V": 2.88, "spread": "0.43 eV (17%)"}, "reaction_energy_with_the_by_product_in_the_gas_eV": {"r²SCAN+rVV10": 2.38, "rev-vdW-DF2": 2.39, "optB88-vdW": 1.98, "HSE06-D3(BJ)": 2.37, "ωB97M-V": 2.37, "spread": "0.41 eV (17%)"}, "desorption_barrier_of_the_by_product_eV": {"r²SCAN+rVV10": 1.42, "rev-vdW-DF2": 1.4, "optB88-vdW": 1.46, "HSE06-D3(BJ)": 1.25, "ωB97M-V": 1.26, "spread": "0.21 eV (15%)"}, "vibrations": "estimated", "log10_prefactor_per_second_at_250_C": 12.5}, "log10_rate_of_the_fastest_reaction_per_site_per_second": {"r²SCAN+rVV10": [-23.8, -19.0, -16.1], "rev-vdW-DF2": [-24.0, -19.2, -16.4], "optB88-vdW": [-19.0, -14.9, -12.7], "HSE06-D3(BJ)": [-24.3, -20.0, -17.0], "ωB97M-V": [-25.4, -20.9, -17.8], "spread": [6.4, 6.0, 5.1]}}}, "precursor_on_a_layer_with_one_molecule_missing": {"Ru(0001)": {"note": "These take the layer as given, though r²SCAN+rVV10 doesn't show it to stay at 150 or 250 or 350 °C.", "cell": "1.57 nm², with 154 atoms in the slab and its layer, 2×2 k-points and a cutoff of 510 eV", "doubts": ["Some of these results are doubtful; see the notes after them."], "not_searched": ["No further reaction was searched, since in the learned potential the precursor reacts freely with the face itself."], "whole_molecule": {"held_by": "bonding of its Ru to the face's Ru and bonding of its C to the face's Ru", "shortest_distances_Å": {"its Ru to the face's Ru": 2.5, "its C to the face's Ru": 2.15}, "height_of_its_Ru_above_the_undisturbed_layer's_highest_heavy_atom_Å": -2.5, "bader_charge_of_the_bound_molecule_e": -0.48, "binding_energy_eV": {"r²SCAN+rVV10": -2.37, "rev-vdW-DF2": -2.11, "optB88-vdW": -2.33, "spread": "0.26 eV (11%)"}, "vibrations": "estimated", "desorption": {"log10_prefactor_per_second_at_250_C": 18.9, "log10_rate_constant_per_second": {"r²SCAN+rVV10": [-9.1, -3.8, -0.1], "rev-vdW-DF2": [-6.0, -1.2, 2.0], "optB88-vdW": [-8.6, -3.3, 0.2], "spread": [3.1, 2.6, 2.1]}}}, "fastest_reaction_by_r²SCAN+rVV10_at_250_C": {"equation": "Ru(EtCp)₂ → C₁₄H₁₇Ru* + H*, by C–H scission", "doubts": ["Some of these results are doubtful; see the notes after them."], "sort": "scission of one of its C–H bonds", "lengths_at_its_top_Å": {"C–H, parting": 1.45}, "barrier_eV": {"r²SCAN+rVV10": 0.82, "rev-vdW-DF2": 0.82, "optB88-vdW": 0.98, "spread": "0.16 eV (20%)"}, "top_eV": {"r²SCAN+rVV10": -1.56, "rev-vdW-DF2": -1.29, "optB88-vdW": -1.35, "spread": "0.27 eV (17%)"}, "reaction_energy_eV": {"r²SCAN+rVV10": -2.36, "rev-vdW-DF2": -1.98, "optB88-vdW": -2.02, "spread": "0.38 eV (16%)"}, "vibrations": "estimated", "log10_prefactor_per_second_at_250_C": 12.1, "notes_on_the_results": {"doubts": ["By r²SCAN+rVV10 at 250 °C its H could return within a second, so its rate holds only if that H is carried off.", "Its saddle wasn't followed down to the reactants and the products.", "The search moved inhibitors by up to 2.4 Å across the face, and the energies include that. No barrier to those moves was calculated, so the layer may block more than this shows."]}}, "log10_rate_of_the_fastest_reaction_per_site_per_second": {"r²SCAN+rVV10": [3.8, 4.1, 4.1], "rev-vdW-DF2": [3.8, 4.1, 4.1], "optB88-vdW": [2.1, 3.8, 4.1], "spread": [1.7, 0.3, 0.0]}, "notes_on_the_results": {"doubts": ["The search moved inhibitors by up to 1.5 Å across the face, and the energies include that. No barrier to those moves was calculated, so the layer may block more than this shows."]}}, "SiOCH": "The cell holds one molecule, so this is the clean surface."}, "comparison": {"about": "These are calculated steps on ideal slabs, and no forecast of whether or where a film grows, even where the methods agree. A rule that we built on such steps called 22 of 50 published cases of selective deposition rightly (44%), where always saying “no selectivity” gets 25. What follows comes from the same states as the rates above. The precursor's uptake is how often an empty site gains it for at least a second. Where the bound molecule stays that long, every collision is assumed to count, less any that a calculated saddle before that state turns back. Otherwise it's the collisions times the chance of its likeliest reaction that leaves its central atom there. It has a range where a product can fall back or carry that atom off, or where the whole molecule, if it ignored its neighbours, would fill most sites but leaves within a second, as the further step that uses that state up takes a second or no time. Where r²SCAN+rVV10 has a by-product leave within that second, its calculated exit is the further step, and gives no range. By our own criterion the inhibitor stays where a lone molecule takes the layer's form within 100 s at 100 Pa, and then can't return to the gas within a second. A form that loses an H to a metal, or an acidic one to a bare metallic nitride's N or a metal's adsorbed O (whose hop to the metal is assumed), stays instead unless it's over 0.2 eV uphill in free energy, with that H adsorbed or gone as H₂ at 0.1 Pa, and always where we lack the H's energy. The layer is then taken to be complete, unless heat removes one of its molecules, or takes one over the top of a scission on a metal (other than a β hydrogen's), within a second, which may only thin it, and the precursor then has no rate. Nor has it where a form that wouldn't last crosses such a top, or loses one of two fragments other than H, sooner than it returns to the gas. Otherwise, where no form stays the surface is taken to be clean, though a few molecules may still break there, and where only another form does, whose layer wasn't calculated, the precursor has no rate. A layer is full by our own cut-off on what a further molecule gains, and a missing molecule's site is as it was before the inhibitor came. Further bonds, cross-links and reactions of a molecule's leftover ligands are left out, and only a few sorts of loss were searched. A form that has given off a by-product is assumed not to return, though on a hydroxylated oxide it might, by taking a neighbouring OH's proton.", "the_inhibitor's_fate": {"Ru(0001)": {"note": "These leave out a possible way of decomposing, which wasn't searched.", "r²SCAN+rVV10": ["thins or decomposes", "thins or decomposes", "thins or decomposes"], "rev-vdW-DF2": ["thins or decomposes", "thins or decomposes", "thins or decomposes"], "optB88-vdW": ["thins or decomposes", "thins or decomposes", "thins or decomposes"]}, "SiOCH": {"note": "These leave out its decomposition, which has no calculated rate.", "r²SCAN+rVV10": ["stays", "stays", "stays"], "rev-vdW-DF2": ["stays", "stays", "stays"], "optB88-vdW": ["stays", "stays", "stays"], "HSE06-D3(BJ)": ["stays", "stays", "stays"], "ωB97M-V": ["stays", "stays", "stays"]}}, "log10_of_the_precursor's_uptake_on_Ru(0001)_over_that_on_SiOCH": {"without the inhibitor": {"r²SCAN+rVV10": ["18.8 to 22.8", 18.6, 15.6], "rev-vdW-DF2": ["19.1 to 22.0", 17.8, 15.0], "optB88-vdW": ["14.4 to 18.1", 14.7, 12.4], "spread": [4.7, 3.9, 3.2]}}, "at_250_C": {"the inhibitor": "By r²SCAN+rVV10, on Ru(0001) the inhibitor thins or decomposes, and on SiOCH it stays. On Ru(0001) heat breaks up a better-held molecule of the layer in very roughly 10^-11 s (C₇H₁₈NSi* → CH₂* + C₆H₁₆NSi*, -0.2 eV), though its fragments may rejoin. What that leaves can differ from the calculated gap. On SiOCH one more molecule would still lower the free energy, by about 0.5 eV, so a real layer may be denser, and may block better. On SiOCH the layer that we call full hides only 22% of the face, not counting any groups of the face's own. On SiOCH no rate is given for the layer's loss by heat.", "without the inhibitor": "By r²SCAN+rVV10, on Ru(0001) the precursor binds by 3.2 eV and stays, and is assumed to be taken up at every collision, which is an upper limit, as any barrier on its way in is left out. On Ru(0001) its bound state already has a bond far longer than in the gas, and so is partly reacted. On SiOCH the precursor is taken up by reacting (O–H* + Ru(EtCp)₂ → O–Ru(EtCp)* + EtCpH), at under 10^-10 s⁻¹. On SiOCH part of that reaction's way has no calculated top, so the rate may be too high. Its calculated uptake is at least tenfold faster on Ru(0001) by all 3 methods."}}}